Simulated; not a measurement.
{"formula": "CsCdAuS2", "space_group": "Cmme", "property": "surface energy and band edges", "of": {"face": "(1 1 1)", "termination": "half a plane of Cs, with half a plane of Au at 0.09 Å, half a plane of Cs at 0.18 Å and Cd at 1.15 Å beneath it as cut"}, "method": {"name": "r²SCAN+rVV10 on a slab, with HSE06 for the band edges that are marked so", "program": "dft", "known_error": "In our tests on ten faces, ionisation energies were on average 0.4 eV off in HSE06 and 0.8 in r²SCAN, and up to 1.1 and 1.7 too low (MgO), and seven faces' affinities 0.3 and 0.4 eV off on average, and up to 0.9 and 1.2; the surface energy is untested."}, "notes": ["The cut isn't flat, but goes round some atoms.", "The cut breaks 12.3 Cs–S (3.52 to 3.82 Å), 3.1 Cd–S (2.59 Å) and 1.5 Au–S (2.32 Å) bonds per nm², for the two new faces together.", "The slab is bare and stoichiometric. A learned potential (PET-OMat) chose its cut and starting positions, from which r²SCAN+rVV10 relaxed it, with its middle held. A reconstruction may have been missed.", "The remaining notes are on the crystal's structure and ground state.", "The gap in r²SCAN+rVV10 is typically 20 to 30% too narrow, by our tests.", "With spin–orbit coupling a gap in r²SCAN+rVV10 is usually too narrow, so it needn't be nearer the real one than the gap without."], "caution": "Some of these results are doubtful; see the notes after them.", "structure": {"cell": {"a": 6.532, "b": 13.949, "c": 6.056}, "sites": [["Cs", "4g", 0, 0.25, 0.2713], ["Cd", "4a", 0.25, 0, 0], ["Au", "4d", 0, 0, 0.5], ["S", "8m", 0, 0.1103, 0.7869]], "relaxed_in": "r²SCAN+rVV10", "starting_structure": "a measured one from the Crystallography Open Database", "slab": {"atoms": 100, "thickness_A": 21.2, "surface_cell": {"a": 9.8, "b": 13.47, "gamma": 98.7}}}, "values": {"surface_energy_J_per_m2": 0.54, "ionisation_energy_eV": 4.43, "electron_affinity_eV": 1.9, "ionisation_energy_hse06_eV": 4.75, "electron_affinity_hse06_eV": 1.67, "gap_at_face_eV": 2.53, "tensile_surface_stress_averaged_over_directions_N_per_m": 0.2, "outer_atoms_move_out_from_slab_middle_A": {"Cs": -0.33}}, "ground_state": {"method": "r²SCAN+rVV10", "program": "dft", "energy_above_hull_meV_per_atom": 0, "magnetic_order": "none"}, "notes_on_the_results": {"notes": ["Relaxing forms new Au–S bonds of 2.36 Å in place of severed ones.", "It moves S atoms by up to 1.7 Å, so the values are of a face that has rearranged, and may no longer end as it was cut.", "The values leave out spin–orbit coupling, which takes the crystal's gap from 2.53 to 2.39 eV, and can move both band edges.", "Another cut of this face gives 0.58 J/m²."]}, "run_times": {"this_property": ["The learned potential PET-OMat, first guess at the structure, which DFT may not use (10 atoms): 13 s on 4 vCPUs (AMD EPYC).", "The learned potential PET-OMat, screening and relaxations of candidate slabs, 3 runs (at most 128 atoms): from 1.8 min (1 face) to 4.8 min (14 faces) on 16 vCPUs, summing to 8.3 min.", "r²SCAN+rVV10 relaxation in a fixed cell, 8 runs (cell with vacuum): from 13 s (20 atoms, 9 k-points, 4 steps) to 2.3 min (100 atoms, 4 k-points, 8 steps) on 16 vCPUs (AMD EPYC), summing to 10 min.", "r²SCAN+rVV10 single point, 11 runs (cell with vacuum): from 14 s (20 atoms, 16 k-points) to 98 s (100 atoms, 6 k-points) on 16 vCPUs (AMD EPYC), summing to 8.0 min.", "r²SCAN+rVV10 single point, 5 runs: from 11 s (10 atoms, 4×4×4 k-mesh) to 34 s (20 atoms, 36 k-points) on 4 vCPUs (AMD EPYC), summing to 1.9 min.", "r²SCAN+rVV10 single point with band energies, 4 runs (cell with vacuum): from 31 s (30 atoms, 16 k-points, bands at 16 k-points) to 4.1 min (100 atoms, 6 k-points, bands at 14 k-points) on 16 vCPUs (AMD EPYC), summing to 11 min.", "r²SCAN+rVV10 single point with band energies (10 atoms, 36 k-points, bands at 1 k-point): 10 s on 4 vCPUs (AMD EPYC).", "HSE06 single point with band energies (10 atoms, 36 k-points, bands at 5 k-points): 29 s on 16 vCPUs (Intel Xeon).", "HSE06 single point, 4 runs (cell with vacuum): from 19 s (20 atoms, 4 k-points) to 2.8 min (60 atoms, 2 k-points) on 16 vCPUs (AMD EPYC), summing to 6.3 min.", "Together these used 12 vCPU-hours.", "These runs were for 4 cuts of its faces together."]}}